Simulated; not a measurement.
{"formula": "Mn2(CO3)3", "space_group": "P1", "property": "orbital make-up of the electronic states", "method": {"name": "r²SCAN+U (U = 1.7 eV on Mn), with Löwdin's projections of the states", "program": "our DFT code", "known_error": "In our tests on eleven compounds of Cr to Ni, VASP's U, which acts on other orbitals than our DFT code's, gave the d states 1 to 9 points more of the valence edge, in one made the lowest empty state another band's, and moved the d states' centre up by up to 0.4 eV and the anion's p down by up to 0.6 in the five where those were compared, while another choice of orbitals often changes a share by 10 to 60% of itself."}, "notes": ["Our DFT code projects the states on free atoms' orbitals, made orthogonal by Löwdin's method, and our own script averages over energy, so counts and shares are approximate.", "A shell's centre is the mean energy of the middle 80% of its filled states, over all its element's atoms, and its marks are the means around their 10% and 90% points. Its count includes its share of the bonds, so a formally empty shell has one too.", "What a shell has below the lowest energy that is counted, as in the 2s bands of N, O and F, is left out, so its count can be short.", "Energies are from the valence-band top, and states are counted down to −12 eV. A shell may have gaps between its marks, so its centre is a mean and needn't be a level. Weight in a distant band can pull a mark far out, and the centre too.", "The U lowers the filled states of the shell that it acts on and raises the empty ones, so these figures depend on its size.", "The shares of the highest filled and the lowest empty state are means over any states that are degenerate with them. Those within 0.3 eV can differ, since a flatter band nearby can outweigh that state.", "The rest of the states lies in shells that aren't named, such as most elements' outer s, or in no orbital, as between the atoms. Most metals' empty p shells aren't projected on, so their neighbours' counts and shares take in part of that weight.", "The remaining notes are on the crystal's structure and ground state.", "In our tests on oxides, the gap in r²SCAN with a U missed measured ones by 0.5 eV on average, and was about as often too wide as too narrow.", "r²SCAN+U can choose the wrong magnetic order, or give one to a crystal that really has none.", "With a U, an order of the d orbitals can distort a crystal far more than it really does."], "caution": "The crystal's structure or ground state is in some doubt; see the notes after the results.", "values": {"filled_shells": {"Mn 3d": {"electrons_per_atom": 4.9, "centre_eV": -4.01, "lower_mark_eV": -7.1, "upper_mark_eV": -1.7}, "C 2p": {"electrons_per_atom": 1.4, "centre_eV": -6.92, "lower_mark_eV": -8.1, "upper_mark_eV": -5.3}, "O 2p": {"electrons_per_atom": 4.8, "centre_eV": -4.27, "lower_mark_eV": -8.6, "upper_mark_eV": -1.6}}, "shares_within_0.3_eV_of_the_valence_band_top_percent": {"O 2p": 66, "Mn 3d": 30, "C 2p": 1, "the rest": 3}, "shares_within_0.3_eV_of_the_conduction_band_bottom_percent": {"Mn 3d": 53, "O 2p": 39, "C 2p": 1, "the rest": 7}, "shares_of_the_highest_filled_state_percent": {"O 2p": 67, "Mn 3d": 29, "C 2p": 1, "the rest": 3}, "shares_of_the_lowest_empty_state_percent": {"Mn 3d": 55, "O 2p": 35, "C 2p": 2, "the rest": 8}, "other_spins_edge_below_the_valence_band_top_eV": 0.89, "other_spins_edge_above_the_conduction_band_bottom_eV": 0.35, "top_and_bottom_have_opposite_spins": false}, "structure": {"cell": {"a": 7.534, "b": 7.553, "c": 7.564, "alpha": 107.56, "beta": 105.67, "gamma": 106.67}, "sites": [["Mn", "1a", 0, 0, 0], ["Mn", "1a", 0.0684, 0.396, 0.5444], ["Mn", "1a", 0.5449, 0.3415, 0.163], ["Mn", "1a", 0.6816, 0.8798, 0.4801], ["C", "1a", 0.1334, 0.2578, 0.7953], ["C", "1a", 0.298, 0.4582, 0.3884], ["C", "1a", 0.3885, 0.9768, 0.2215], ["C", "1a", 0.6379, 0.076, 0.8639], ["C", "1a", 0.7498, 0.7156, 0.1154], ["C", "1a", 0.8982, 0.6379, 0.5894], ["O", "1a", 0.0173, 0.6058, 0.7199], ["O", "1a", 0.1676, 0.1951, 0.9367], ["O", "1a", 0.1759, 0.2732, 0.3383], ["O", "1a", 0.209, 0.9147, 0.1002], ["O", "1a", 0.2595, 0.5928, 0.5041], ["O", "1a", 0.2725, 0.3939, 0.7926], ["O", "1a", 0.4396, 0.8521, 0.2831], ["O", "1a", 0.446, 0.5093, 0.3385], ["O", "1a", 0.5116, 0.1347, 0.9195], ["O", "1a", 0.5232, 0.158, 0.2868], ["O", "1a", 0.579, 0.969, 0.6769], ["O", "1a", 0.6395, 0.5311, 0.058], ["O", "1a", 0.8028, 0.8563, 0.2901], ["O", "1a", 0.8116, 0.7626, 0.9878], ["O", "1a", 0.813, 0.1263, 0.9959], ["O", "1a", 0.8307, 0.5146, 0.4055], ["O", "1a", 0.858, 0.7957, 0.6506], ["O", "1a", 0.9553, 0.1873, 0.6486]], "relaxed_in": "r²SCAN+U (U = 1.7 eV on Mn)", "starting_structure": "a calculated one from the Materials Project"}, "ground_state": {"method": "r²SCAN+U", "program": "our DFT code", "energy_above_hull_meV_per_atom": 70, "magnetic_order": "ferrimagnetic", "kind_of_order_is_decided_in_this_method": false}, "notes_on_the_results": {"notes": ["The remaining notes are on the crystal's structure and ground state.", "The crystal's relaxation began in space group R3 with 28 atoms in the primitive cell, and didn't keep that symmetry.", "The electrons with a U may settle in several states, and this is the lowest that a search found in this cell."]}, "run_times": {"this_property": ["Our DFT code, r²SCAN+U single point with density of states (28 atoms, 5×5×5 k-mesh, 9×9×9 k-mesh for the density of states, spin-polarised): 6.5 min on 16 vCPUs (AMD EPYC)."]}}